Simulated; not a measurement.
{"title": "Bi in place of As, by its depth in GaAs(001)-β2(2×4)", "sort": "surface segregation", "process": "epitaxy on GaAs from the vapour, or its doping, pretreatment or contamination", "equation": "Bi (deep) + As (shallow) → Bi (shallow) + As (deep)", "surface": "GaAs(001)-β2(2×4): two As dimers on top and one in a trench. It is clean.", "series": [{"series": "surface segregation, as the dopant changes (its sublattice: anion sites; crystal: GaAs; face: (001)-β2(2×4); cover: none)", "what_changes": "the dopant", "here": "Bi"}, {"series": "surface segregation, as the face changes (dopant: Bi; its sublattice: anion sites; crystal: GaAs; cover: none)", "what_changes": "the face", "here": "(001)-β2(2×4)"}], "method": {"slab": "The slab has 11 atomic layers, and was built at the bulk's r²SCAN+rVV10 lattice constants. Its lowest two layers are held, as is the underside's ending of H on three dangling bonds in four. The top's reconstruction and cover were chosen, and weren't tested against others. The dopant was relaxed from the lattice's sites. No other form, such as an interstitial, was searched for. For this record DFT relaxed all but the 56 held atoms of the slab's 188 (BiGa₇₆As₈₇H₂₄), in a periodic cell of 15.97 by 15.97 Å at 90° (2.55 nm²) that is 27.5 Å high.", "dft": "Plane-wave PAW DFT in our DFT code, with a cutoff of 510 eV (around which the plane waves fade out), the single k-point (0.25, 0.25), Gaussian smearing of 0.02 eV and a dipole correction. Structures were converged on r²SCAN+rVV10's own forces, to 0.03 eV/Å unless a doubt says otherwise, by our optimiser, in which a learned potential only chooses the next point. Each energy is then a single point with a search for lower electronic states, magnetic ones included. The values in HSE06-D3(BJ), rev-vdW-DF2, RPBE and ωB97M-V are such single points on r²SCAN+rVV10's structures, and not those methods' own minima or saddles. RPBE has no dispersion term, so can put a state that dispersion binds, as it does a large adsorbed molecule, far too high.", "search": "Each slab was relaxed by DFT from the built lattice, with no search for rebuilt forms, so a lower form may exist.", "warnings": "The optimiser's points go through the program's interface for dynamics, which can warn of a trajectory's energy whenever the search jumps to an unrelated structure. A real change of electronic state at a given structure shows against its single point, and is then listed as a doubt."}, "known_errors": ["This sort of step missed our check against measurements. Against 6 measured segregation enthalpies on Si(001) and Ge(001), r²SCAN+rVV10 was off by 0.29 eV on average (53% of their mean size), and too low in 4. On the same structures the error was 0.30 eV (53%) in HSE06-D3(BJ), 0.26 eV (47%) in rev-vdW-DF2, 0.28 eV (51%) in RPBE. Of 9 differences over 0.3 eV between those cases, r²SCAN+rVV10 had the right sign in 8, and was off by 0.39 eV (72%) on average. The references are all one laboratory's, from growth that may not have reached equilibrium, and no compound was checked.", "On our structures, mostly of non-metals, VASP's single points repeated 133 of r²SCAN+rVV10's barriers to 0.008 eV on average (1% of their mean size), and 159 reaction energies to 0.012 eV (1%). A finer k-mesh moved such values by under 0.01 eV on average (under 1%), and by 0.17 eV at most.", "Segregation energies can depend more on the k-mesh than that average, where the dopant gives a carrier. A dopant can also give its carrier to the surface's own states, and its energy then needn't have levelled off by the deep reference's layer.", "Energies are electronic ones, extrapolated to no smearing, with no zero-point, thermal or entropy terms and no spin–orbit coupling. They hold for this slab and coverage, and the slab's size wasn't varied for this case."], "values": [{"quantity": "segregation energy to the top atomic layer", "definition": "The neutral slab's energy with the Bi atom there, less that with it in the seventh atomic layer, so it's negative where the shallower site is favoured. There is one Bi atom to 255 Å² of the face, so neither state is the dilute bulk's. Where a layer has several such sites, the lowest counts.", "eV": {"r²SCAN+rVV10": -1.03, "HSE06-D3(BJ)": -0.94, "rev-vdW-DF2": -0.99, "RPBE": -1.08, "ωB97M-V": -0.96}, "agreement": "The slab's 4 methods with dispersion agree on the sign, and span 0.09 eV, or 9% of r²SCAN+rVV10's value. RPBE, without dispersion, has the same sign as r²SCAN+rVV10."}, {"quantity": "segregation energy to the third atomic layer (a fourfold site)", "definition": "As for the value before, at this site.", "eV": {"r²SCAN+rVV10": -0.45, "HSE06-D3(BJ)": -0.4, "rev-vdW-DF2": -0.4, "RPBE": -0.4, "ωB97M-V": -0.43}, "agreement": "The slab's 4 methods with dispersion agree on the sign, and span 0.05 eV, or 11% of r²SCAN+rVV10's value. RPBE, without dispersion, has the same sign as r²SCAN+rVV10."}, {"quantity": "segregation energy to the third atomic layer (a threefold site next to one anion)", "definition": "As for the value before, at this site.", "eV": {"r²SCAN+rVV10": -1.07, "HSE06-D3(BJ)": -1.02, "rev-vdW-DF2": -0.98, "RPBE": -1.0, "ωB97M-V": -1.04}, "agreement": "The slab's 4 methods with dispersion agree on the sign, and span 0.09 eV, or 8% of r²SCAN+rVV10's value. RPBE, without dispersion, has the same sign as r²SCAN+rVV10."}, {"quantity": "segregation energy to the fifth atomic layer", "definition": "As for the value before, at this site.", "eV": {"r²SCAN+rVV10": -0.22, "HSE06-D3(BJ)": -0.2, "rev-vdW-DF2": -0.19, "RPBE": -0.19, "ωB97M-V": -0.21}, "agreement": "The slab's 4 methods with dispersion agree on the sign, and span 0.03 eV, or 14% of r²SCAN+rVV10's value. RPBE, without dispersion, has the same sign as r²SCAN+rVV10."}], "states": {"about": "All of these are r²SCAN+rVV10's, unless a key names another method. An atom's number is its place in the cell, and a bonded neighbour is any atom within about 1.3 times the sum of the covalent radii, which at a saddle can be a mere contact. Bader's charges are left out where their basins were doubtful, and on a slab with covalent bonds between like atoms, where their signs can mislead. Löwdin's are on another scale, and are too positive by the electrons that their orbitals miss, as their mean shows. A slab's gap and edges are those of the whole thin slab at its k-points, surface states and underside included, so they aren't the material's own. Those points omit Γ, so they can overstate even the slab's gap, and serve only to compare states. The dipole is the whole cell's, and is positive where its positive end is on top.", "each": [{"state": "Bi in the top atomic layer", "formula": "BiGa₇₆As₈₇H₂₄", "forms_relaxed_by_dft": 2, "bonded_neighbours_Å": {"Bi4": "Ga14 2.66, Ga13 2.80, As6 2.79"}, "loewdin_charges_e": {"Bi4": 0.24, "mean of all atoms": 0.03}, "gap_eV": {"r²SCAN+rVV10": 1.59, "HSE06-D3(BJ)": 2.01}, "band_edges_from_the_vacuum_eV": {"r²SCAN+rVV10": {"highest_filled": -5.28, "lowest_empty": -3.69}, "HSE06-D3(BJ)": {"highest_filled": -5.48, "lowest_empty": -3.47}}, "dipole_e_Å": -0.69, "positions_Å": "Bi4 8.03 6.73 21.59; As6 8.01 9.51 21.32; Ga13 6.02 6.16 19.73; Ga14 9.57 6.08 19.52"}, {"state": "Bi in the third atomic layer (a fourfold site)", "formula": "BiGa₇₆As₈₇H₂₄", "forms_relaxed_by_dft": 4, "bonded_neighbours_Å": {"Bi27": "Ga14 2.67, Ga11 2.67, Ga43 2.73, Ga44 2.80"}, "loewdin_charges_e": {"Bi27": 0.2, "mean of all atoms": 0.03}, "gap_eV": {"r²SCAN+rVV10": 1.62, "HSE06-D3(BJ)": 2.04}, "band_edges_from_the_vacuum_eV": {"r²SCAN+rVV10": {"highest_filled": -5.38, "lowest_empty": -3.76}, "HSE06-D3(BJ)": {"highest_filled": -5.58, "lowest_empty": -3.54}}, "dipole_e_Å": -0.83, "positions_Å": "Ga11 9.41 1.68 19.68; Ga14 9.42 6.33 19.65; Bi27 10.21 3.99 18.61; Ga43 7.99 3.99 17.01; Ga44 12.40 3.87 16.88"}, {"state": "Bi in the third atomic layer (a threefold site next to one anion)", "formula": "BiGa₇₆As₈₇H₂₄", "forms_relaxed_by_dft": 2, "bonded_neighbours_Å": {"Bi28": "Ga41 2.73, Ga44 2.73, As24 2.80"}, "loewdin_charges_e": {"Bi28": 0.17, "mean of all atoms": 0.03}, "gap_eV": {"r²SCAN+rVV10": 1.58, "HSE06-D3(BJ)": 2.01}, "band_edges_from_the_vacuum_eV": {"r²SCAN+rVV10": {"highest_filled": -5.34, "lowest_empty": -3.75}, "HSE06-D3(BJ)": {"highest_filled": -5.54, "lowest_empty": -3.54}}, "dipole_e_Å": -0.78, "positions_Å": "As24 14.06 0.41 18.48; Bi28 14.05 3.19 18.83; Ga41 15.97 3.90 17.01; Ga44 12.14 3.90 17.01"}, {"state": "Bi in the fifth atomic layer", "formula": "BiGa₇₆As₈₇H₂₄", "forms_relaxed_by_dft": 4, "bonded_neighbours_Å": {"Bi60": "Ga76 2.65, Ga48 2.67, Ga75 2.69, Ga44 2.69"}, "loewdin_charges_e": {"Bi60": 0.21, "mean of all atoms": 0.03}, "gap_eV": {"r²SCAN+rVV10": 1.58, "HSE06-D3(BJ)": 2.0}, "band_edges_from_the_vacuum_eV": {"r²SCAN+rVV10": {"highest_filled": -5.37, "lowest_empty": -3.79}, "HSE06-D3(BJ)": {"highest_filled": -5.58, "lowest_empty": -3.58}}, "dipole_e_Å": -0.83, "positions_Å": "Ga44 12.21 3.70 17.17; Ga48 12.32 8.28 17.00; Bi60 12.12 5.95 15.71; Ga75 10.00 5.97 14.06; Ga76 14.17 5.94 14.02"}, {"state": "Bi in the seventh atomic layer", "formula": "BiGa₇₆As₈₇H₂₄", "forms_relaxed_by_dft": 6, "bonded_neighbours_Å": {"Bi95": "Ga79 2.63, Ga112 2.64, Ga111 2.65, Ga75 2.66"}, "loewdin_charges_e": {"Bi95": 0.2, "mean of all atoms": 0.03}, "gap_eV": {"r²SCAN+rVV10": 1.58, "HSE06-D3(BJ)": 2.0}, "band_edges_from_the_vacuum_eV": {"r²SCAN+rVV10": {"highest_filled": -5.38, "lowest_empty": -3.8}, "HSE06-D3(BJ)": {"highest_filled": -5.58, "lowest_empty": -3.58}}, "dipole_e_Å": -0.84, "positions_Å": "Ga75 10.14 5.81 14.29; Ga79 10.03 10.16 14.13; Bi95 10.04 7.94 12.70; Ga111 7.91 7.97 11.13; Ga112 12.23 7.98 11.22"}]}, "run_times": ["r²SCAN+rVV10 relaxation in our DFT code, with the learned potential PET-MAD choosing the steps, 18 runs (188 atoms): 378 to 1,364 s each on 16 vCPUs (AMD EPYC, Intel Xeon).", "r²SCAN+rVV10 single point in our DFT code, with a search for lower electronic states, 18 runs (188 atoms): 368 to 1,615 s each on 16 vCPUs (AMD EPYC, AMD EPYC 9755, Intel Xeon, Intel Xeon 6975P-C).", "rev-vdW-DF2 single point in our DFT code, with a search for lower electronic states, 5 runs (188 atoms): 283 to 378 s each on 16 vCPUs (AMD EPYC).", "RPBE single point in our DFT code, with a search for lower electronic states, 5 runs (188 atoms): 242 to 385 s each on 16 vCPUs (AMD EPYC, Intel Xeon).", "HSE06-D3(BJ) single point in our DFT code, with a search for lower electronic states, 3 runs (188 atoms): 57 to 69 s each on one H100.", "a run of our DFT code that needed more memory, 4 runs (188 atoms): 1,462 to 3,110 s each on 32 vCPUs (AMD EPYC, Intel Xeon).", "ωB97M-V single point in our DFT code, with a search for lower electronic states, 4 runs (188 atoms): 170 to 179 s each on one H100.", "HSE06-D3(BJ) single point in our DFT code, with a search for lower electronic states, 2 runs (188 atoms): 1,230 to 1,510 s each on 32 vCPUs (AMD EPYC).", "ωB97M-V single point in our DFT code, with a search for lower electronic states (188 atoms): 3,184 s on 60 vCPUs (AMD EPYC)."]}